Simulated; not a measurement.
{"formula": "C24H32N2O4", "space_group": "P-1", "property": "relaxed structure and formation energy", "method": {"name": "r²SCAN+rVV10", "program": "dft", "known_error": "On molecular and organic crystals with hydrogen in our tests, none with a Hubbard U, it put 14 formation energies 0.1 eV per atom below their measured enthalpies, and made volumes 5% too small, on average. Its competing phases and elements may have used any of our builds. Put on one zero, their energies agreed within 0.13 meV per atom in nine of ten, but about one magnetic run in fifty ended in another state."}, "notes": ["The hull is built from a list of measured and predicted phases of these elements, in the same method. Most of those were relaxed by a learned potential and then loosely by DFT, which in a few left the potential's cell as it was.", "The formation energy leaves out zero-point energy, which matters with so much hydrogen.", "The cohesive energy is relative to free atoms, and not to free molecules.", "An organic compound can lie far above the hull and still keep, since its bonds change only over high barriers.", "The groups are judged by their atoms' distances, and leave out bonds to metals.", "A label such as C1 counts that element's sites, in the structure's order.", "The formation energy is relative to graphite, H₂ molecules, O₂ molecules and N₂ molecules.", "Our list of phases has no other structure of this formula, so none was compared.", "In a crystal of molecules, the gap in r²SCAN+rVV10 was typically 35 to 45% narrower than by G₀W₀ in our tests."], "values": {"formation_energy_eV_per_atom": -0.189, "energy_above_hull_meV_per_atom": 160, "cohesive_energy_eV_per_atom": 4.72, "band_gap_eV": 2.66, "gap_is_direct": false, "least_direct_gap_eV": 2.7, "density_g_per_cm3": 1.33, "volume_Å3_per_atom": 8.31, "magnetic_order": "none", "covalent_groups_of_non_metals_per_formula_unit": {"C24H32N2O4": 1}, "dimensions_of_bonding": 0, "is_polar": false, "nearest_neighbours_Å": {"H–O": 1.03, "C–H": 1.08, "C–N": 1.28, "C–O": 1.33, "C–C": 1.38}, "neighbours": {"C1": "2 H at 1.10 Å (109° apart), 1 O at 1.43 Å and 1 C at 1.51 Å (O–C–C 107°)", "C2 and C3": "2 H at 1.10 Å (107° apart) and 2 C at 1.52 Å (C–C–C 112 to 113°)", "C4 and C5": "1 O at 1.33 to 1.35 Å and 2 C at 1.39 to 1.41 Å", "C6": "3 H at 1.09 Å and 1 C at 1.51 Å", "C7": "2 H at 1.10 Å (107° apart), 1 N at 1.46 Å and 1 C at 1.52 Å (N–C–C 110°)", "C8, C11 and C12": "1 H at 1.08 Å and 2 C at 1.38 to 1.41 Å (C–C–C 120 to 121°)", "C9": "3 C (2 at 1.41 and 1 at 1.45 Å)", "C10": "1 H at 1.10 Å, 1 N at 1.28 Å and 1 C at 1.45 Å (N–C–C 121°)", "H1, H2, H3, H4, H6, H7, H8, H9, H10, H11, H12, H13, H14, H15 and H16": "1 C at 1.08 to 1.10 Å", "H5": "1 O at 1.03 Å, facing 1 N at 1.57 Å (O–H···N 152°)", "O1": "2 C at 1.35 and 1.43 Å (118° apart)", "O2": "1 H at 1.03 Å and 1 C at 1.33 Å", "N": "2 C at 1.28 and 1.46 Å (121° apart)"}, "lowest_mixture_of_other_formulas": [{"formula": "CH4", "space_group": "I-43m", "share_of_atoms": 0.363, "formation_energy_eV_per_atom": -0.258, "structure_is_from": "the Materials Project"}, {"formula": "C", "share_of_atoms": 0.315}, {"formula": "NH3·H2O", "space_group": "Pbca", "share_of_atoms": 0.226, "formation_energy_eV_per_atom": -0.675}, {"formula": "H2O", "space_group": "R-3", "share_of_atoms": 0.097, "formation_energy_eV_per_atom": -1.067, "structure_is_from": "the Materials Project"}], "energy_above_that_mixture_meV_per_atom": 160}, "structure": {"cell": {"a": 6.834, "b": 6.809, "c": 11.544, "alpha": 90.24, "beta": 99.54, "gamma": 103.19}, "sites": [["C", "2i", 0.032, 0.2842, 0.4298], ["C", "2i", 0.0943, 0.7884, 0.9289], ["C", "2i", 0.1052, 0.9813, 0.9987], ["C", "2i", 0.1964, 0.0135, 0.6628], ["C", "2i", 0.218, 0.1958, 0.7274], ["C", "2i", 0.2584, 0.3737, 0.4482], ["C", "2i", 0.3027, 0.7502, 0.9224], ["C", "2i", 0.3689, 0.9551, 0.6405], ["C", "2i", 0.4147, 0.3162, 0.7688], ["C", "2i", 0.4367, 0.5042, 0.8339], ["C", "2i", 0.4133, 0.7476, 0.2542], ["C", "2i", 0.4355, 0.9256, 0.3177], ["H", "2i", 0.0059, 0.6597, 0.9693], ["H", "2i", 0.0121, 0.7942, 0.8393], ["H", "2i", 0.0254, 0.7331, 0.4867], ["H", "2i", 0.0524, 0.6224, 0.6265], ["H", "2i", 0.1036, 0.3837, 0.7962], ["H", "2i", 0.1832, 0.9734, 0.089], ["H", "2i", 0.197, 0.1101, 0.9601], ["H", "2i", 0.2929, 0.5261, 0.4877], ["H", "2i", 0.2626, 0.6547, 0.2214], ["H", "2i", 0.3131, 0.3839, 0.3643], ["H", "2i", 0.3413, 0.2824, 0.5058], ["H", "2i", 0.3019, 0.9728, 0.3354], ["H", "2i", 0.3532, 0.8168, 0.5896], ["H", "2i", 0.3871, 0.7445, 1.0114], ["H", "2i", 0.3933, 0.8745, 0.8799], ["H", "2i", 0.4078, 0.4034, 0.1379], ["O", "2i", 0.001, 0.9102, 0.6275], ["O", "2i", 0.0503, 0.2501, 0.747], ["N", "2i", 0.28, 0.5604, 0.8575]], "relaxed_in": "r²SCAN+rVV10", "before_relaxation": {"source": "a measured one from the Crystallography Open Database", "space_group": "P-1", "cell": {"a": 6.909, "b": 6.918, "c": 11.936, "alpha": 91.27, "beta": 99.68, "gamma": 102.55}, "sites": [["C", "2i", 0.0293, 0.2781, 0.4274], ["C", "2i", 0.092, 0.7884, 0.93], ["C", "2i", 0.1021, 0.9794, 0.9974], ["C", "2i", 0.1946, 0.0168, 0.6652], ["C", "2i", 0.2131, 0.1965, 0.7277], ["C", "2i", 0.2525, 0.3664, 0.447], ["C", "2i", 0.2949, 0.7477, 0.9222], ["C", "2i", 0.3654, 0.9606, 0.6439], ["C", "2i", 0.4039, 0.3153, 0.7687], ["C", "2i", 0.4234, 0.5017, 0.8333], ["C", "2i", 0.425, 0.7457, 0.2533], ["C", "2i", 0.4438, 0.9218, 0.3151], ["H", "2i", 0.0143, 0.6766, 0.9657], ["H", "2i", 0.0179, 0.7939, 0.852], ["H", "2i", 0.0193, 0.7359, 0.4991], ["H", "2i", 0.0449, 0.6361, 0.6196], ["H", "2i", 0.0714, 0.357, 0.7834], ["H", "2i", 0.1735, 0.9729, 0.076], ["H", "2i", 0.1819, 0.0911, 0.9626], ["H", "2i", 0.2798, 0.5005, 0.483], ["H", "2i", 0.2949, 0.6652, 0.2255], ["H", "2i", 0.2997, 0.3725, 0.3739], ["H", "2i", 0.3233, 0.2835, 0.4968], ["H", "2i", 0.3271, 0.9626, 0.3295], ["H", "2i", 0.3526, 0.8401, 0.6007], ["H", "2i", 0.3707, 0.7421, 0.9998], ["H", "2i", 0.3727, 0.8568, 0.8846], ["H", "2i", 0.446, 0.4169, 0.1415], ["O", "2i", 0.0003, 0.9122, 0.6306], ["O", "2i", 0.0421, 0.2477, 0.7455], ["N", "2i", 0.2714, 0.5589, 0.8571]]}}, "measured": ["Measured at 200 K: a = 6.909 Å, b = 6.918 Å, c = 11.936 Å, α = 91.27°, β = 99.68° and γ = 102.55° (Ha, Acta Crystallographica E, 2011; COD 2229623). The relaxed volume is 6.0% smaller. In the measured cell, the relaxed fractional coordinates put every atom but H within 0.09 Å of its measured place, and every H within 0.28 Å. A measured place of H is often rough, above all where it was found with X-rays, which hardly see H and put it too near the atom that it is bonded to."], "notes_on_the_results": {"notes": ["DFT reaches this structure both by itself and after a learned potential has taken the relaxation's first steps. No distortion of lower symmetry was looked for, except any that an order of spins or orbitals brings, so the crystal may be unstable against one.", "Its volume ends 6% smaller than in the measured structure from which it began. The calculation leaves out thermal and zero-point expansion.", "The strongest bonds, judged by their lengths, form separate C₂₄H₃₂O₄N₂ groups, and the shortest contact between those is H–H at 2.22 Å. Between atoms other than H it is C–O at 3.17 Å.", "No moments survive from a start with parallel spins.", "The band gap is indirect, from the zone-boundary point k = (0.5, −0.5, 0) to the zone-boundary point k = (0.5, 0, −0.5). The least direct gap lies at a point near k = (0.46, −0.32, 0.13). Here k is in the reciprocal axes of the conventional cell."]}, "run_times": {"relaxation_and_ground_state": ["The learned potential PET-MAD, first guess at the structure, which DFT may not use (62 atoms): 34 s on 4 vCPUs (AMD EPYC).", "r²SCAN+rVV10 single point, 2 runs (62 atoms, 18 k-points, spin-polarised): 21 to 32 s each on 16 vCPUs (Intel Xeon).", "r²SCAN+rVV10 relaxation, 5 runs (62 atoms): from 15 s (24 k-points, 2 steps) to 53 s (18 k-points, 15 steps) on 16 vCPUs, summing to 2.2 min.", "r²SCAN+rVV10 single point with band energies, 3 runs (62 atoms, 24 k-points): from 17 s (bands at 15 k-points) to 33 s (bands at 105 k-points) on 16 vCPUs (Intel Xeon), summing to 71 s.", "Together these used 71 vCPU-minutes."]}}